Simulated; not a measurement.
{"formula": "MoPt12Al3", "space_group": "P4/mmm", "property": "magnetocrystalline anisotropy and orbital moments", "method": {"name": "r²SCAN with spin–orbit coupling, in the projected form, by second variation, summed by tetrahedra", "program": "dft", "known_error": "On 20 ferromagnetic metals in our tests, given their measured structures and orders, it had the measured easy direction for 16 and the anisotropy constant within a factor of two for 10, but another order can reverse its sign. r²SCAN has no unique form for spins that can tilt. On 60 random magnets with small cells, in the DFT code but with smearing, older PAW data and coarser k-meshes, the spin–orbit part in its multicollinear form, which we trust less, differed from the projected form's by a median of 21%, and had the other sign for 6. In the projected form, second variation came within 10% of self-consistent runs for 56 of the 58 of those that had both."}, "notes": ["With so heavy an element, second variation can be a third off a self-consistent result.", "The anisotropy is for 0 K, and includes the dipolar energy. We haven't tested the orbital moments against measurements.", "An element's sites are numbered as they come in the structure.", "The remaining notes are on the crystal's structure and ground state.", "r²SCAN can give a metal moments that are too large, or that the real one lacks, and can choose the wrong order."], "caution": "The crystal's structure or ground state is in some doubt; see the notes after the results.", "structure": {"cell": {"a": 3.906, "c": 15.617}, "sites": [["Mo", "1a", 0, 0, 0], ["Pt", "1c", 0.5, 0.5, 0], ["Pt", "1d", 0.5, 0.5, 0.5], ["Pt", "2h", 0.5, 0.5, 0.2499], ["Pt", "4i", 0, 0.5, 0.1244], ["Pt", "4i", 0, 0.5, 0.3759], ["Al", "1b", 0, 0, 0.5], ["Al", "2g", 0, 0, 0.2587]], "relaxed_in": "r²SCAN", "starting_structure": "a calculated one from the Alexandria database"}, "values": {"anisotropy_constant_MJ_per_m3": 0.17, "anisotropy_energy_meV_per_magnetic_atom": 0.26, "easy_axis": "c", "direction_is_clear_of_the_k_point_error": true, "orbital_moments_μB": {"spins along c": {"Mo": 0.034, "Pt1": -0.013, "Pt2": 0.002}, "spins along a": {"Mo": 0.022, "Pt1": -0.018, "Pt2": 0.001}}}, "ground_state": {"method": "r²SCAN", "program": "dft", "energy_above_hull_meV_per_atom": 20, "magnetic_order": "ferromagnetic", "kind_of_order_is_decided_in_this_method": false}, "notes_on_the_results": {"notes": ["Spin–orbit coupling is added to the collinear state by second variation. In r²SCAN the spin moments within atomic spheres are Mo 0.63 μB.", "The easy axis is c. Spins at right angles to it, along a, cost 0.256 meV per magnetic atom more, so K = 0.172 MJ/m³, to within about 0.031 from the k-points and how they are summed.", "In meV per magnetic atom, the energy along a less that along c is made of +0.297 from spin–orbit coupling in second variation with smearing, −0.038 from removing the smearing and −0.003 from the dipolar fields between the atoms (without a sample's shape). Half the change in each element's spin–orbit energy is Mo +0.029, Pt +0.140, Al +0.000. That splits what two elements cause together equally between them, and would add up to the first part if second order were exact. Here the shares add up to +0.169, which is far from it, so they are at best a rough guide to which element causes the anisotropy.", "Orbital moments are means over a site's atoms, projected on orthogonalised (Löwdin) atomic orbitals, in second variation, and positive where parallel to the atom's spin.", "The dipolar part is summed over the spin density of the run without spin–orbit coupling. It leaves out each atom's field on itself, taking an atom to be all the points that lie nearest to it.", "In its projected form, r²SCAN sees the spin density only along the direction that is being tested, so a tilt of the spins away from that direction has no exchange field.", "By the DFT code's own check, second variation's spin–orbit part may be off even in sign, through terms of higher order in the coupling or too coarse a k-mesh.", "The finest k-mesh has 1,600 points. The directions' energies are summed on it by tetrahedra, which have no smearing but converge more slowly with the k-mesh. The density, the spin and orbital moments and the elements' shares have a Gaussian smearing of 0.1 eV. The PAW data and the cutoff, of 627 eV, are the defaults of the DFT code.", "The remaining notes are on the crystal's structure and ground state.", "The magnetic order is undecided, since the lowest states are too close to rank with confidence."]}, "run_times": {"this_property": ["r²SCAN single point (16 atoms, 200 k-points, spin-polarised): 32 s on 8 vCPUs (Intel Xeon).", "NumPy and SciPy, dipolar sum over the spin density: 7 s on 8 vCPUs (Intel Xeon).", "r²SCAN single point with force-theorem magnetic anisotropy, continued from the converged state (16 atoms, 200 k-points, 1,600-point k-mesh for the non-self-consistent bands, spin-polarised): 7.5 min on 8 vCPUs (Intel Xeon).", "Together these used 66 vCPU-minutes."]}}